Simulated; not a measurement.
{"formula": "Na6HgF8", "space_group": "Fm-3m", "property": "relaxed structure and formation energy", "method": {"name": "r²SCAN", "program": "dft", "known_error": "On oxides and halides in our tests, it missed measured formation enthalpies by 0.07 eV per atom and volumes by 1% on average. Its competing phases and elements may have used any of our builds. Put on one zero, their energies agreed within 0.13 meV per atom in nine of ten, but about one magnetic run in fifty ended in another state."}, "notes": ["A learned potential took the relaxation's first steps, and DFT finished it. No distortion of lower symmetry was looked for, except any that an order of spins or orbitals brings, so the crystal may be unstable against one.", "The values with spin–orbit coupling rest on a further run, with no atom moved. All the others leave it out.", "The hull is built from a list of measured and predicted phases of these elements, in the same method. Most of those were relaxed by a learned potential and then loosely by DFT, which in a few left the potential's cell as it was.", "A label such as F1 counts that element's sites, in the structure's order.", "The formation energy is relative to bcc Na, solid Hg and F₂ molecules.", "Our list of phases has no other structure of this formula, so none was compared.", "The gap of a halide in r²SCAN is typically 25 to 35% too narrow, by our tests."], "values": {"formation_energy_eV_per_atom": -2.649, "energy_above_hull_meV_per_atom": 35, "cohesive_energy_eV_per_atom": 3.58, "band_gap_eV": 3.66, "gap_is_direct": true, "least_direct_gap_eV": 3.66, "density_g_per_cm3": 3.99, "volume_Å3_per_atom": 13.6, "magnetic_order": "none", "formation_energy_with_spin_orbit_eV_per_atom": -2.646, "band_gap_with_spin_orbit_eV": 3.57, "least_direct_gap_with_spin_orbit_eV": 3.57, "dimensions_of_bonding": 3, "is_polar": false, "nearest_neighbours_Å": {"Hg–F": 2.28, "Na–F": 2.34}, "neighbours": {"Na": "6 F at 2.34 Å [NaF₆ octahedron]", "Hg": "6 F at 2.28 Å [HgF₆ octahedron]", "F1": "6 Na at 2.34 Å", "F2": "1 Hg at 2.28 Å and 4 Na at 2.34 Å"}, "shortest_distances_of_other_pairs_Å": {"Na–Na": 3.3, "Na–Hg": 3.3}, "lowest_mixture_of_other_formulas": [{"formula": "NaF", "space_group": "Fm-3m", "share_of_atoms": 0.8, "formation_energy_eV_per_atom": -2.951, "structure_is_from": "the Materials Project"}, {"formula": "HgF2", "space_group": "Fm-3m", "share_of_atoms": 0.2, "formation_energy_eV_per_atom": -1.614, "structure_is_from": "the Materials Project"}], "energy_above_that_mixture_meV_per_atom": 35}, "structure": {"cell": {"a": 9.345}, "sites": [["Na", "24d", 0, 0.25, 0.25], ["Hg", "4a", 0, 0, 0], ["F", "8c", 0.25, 0.25, 0.25], ["F", "24e", 0.2437, 0, 0]], "relaxed_in": "r²SCAN", "before_relaxation": {"source": "a calculated one, made by putting other elements into a structure from the Materials Project or the Crystallography Open Database and relaxing it with the learned potential PET-OMat", "space_group": "Fm-3m", "cell": {"a": 9.554}, "sites": [["Na", "24d", 0, 0.25, 0.25], ["Hg", "4a", 0, 0, 0], ["F", "8c", 0.25, 0.25, 0.25], ["F", "24e", 0.2424, 0, 0]]}}, "notes_on_the_results": {"notes": ["Through its 6 F, Na shares edges with 8 Na and 2 Hg, and corners with 6 Na (Na–F–Na 177 to 180°). Through its 6 F, Hg shares edges with 12 Na.", "The relaxed crystal is itself among the listed phases, one from Alexandria.", "No moments survive from a start with parallel spins.", "The band gap is direct, at Γ. The valence bands are as high at X, to within 0.01 eV."]}, "run_times": {"relaxation_and_ground_state": ["The learned potential PET-MAD, first guess at the structure, which DFT may not use (15 atoms): 11 s on 4 vCPUs (Intel Xeon).", "r²SCAN single point, 3 runs (15 atoms): from 10 s (4×4×4 k-mesh, spin-polarised) to 11 s (3×3×3 k-mesh) on 4 vCPUs (Intel Xeon), summing to 31 s.", "r²SCAN relaxation (15 atoms, 4×4×4 k-mesh, 4 steps): 21 s on 4 vCPUs (Intel Xeon).", "r²SCAN single point with band energies, 2 runs (15 atoms, 4×4×4 k-mesh): 10 s (bands at 32 k-points) and 16 s (bands at 11 k-points) on 4 vCPUs (Intel Xeon).", "r²SCAN+SOC single point with band energies (15 atoms, 3×3×3 k-mesh, bands at 7 k-points): 9 s on 4 vCPUs (Intel Xeon).", "Together these used 6.5 vCPU-minutes."]}}